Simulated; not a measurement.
{"step": "Rh(CH2CHCHCH2)(Cp)* + O* → Rh(CH2CHCCH2)(Cp)* + OH*", "covered_by": "O*, 16 in the cell, or 10.2 a nm²", "abbreviations": {"Cp": "cyclopentadienyl, C5H5"}, "face": "Rh(111)", "about": "Part of a network of reactions for the thermal atomic layer deposition of Rh on itself. The slab was cut from the crystal at rev-vdW-DF2's lattice (a = 3.811 Å), and is 6.6 Å thick, with its lowest 50% of atoms held. In rev-vdW-DF2's tests of this slab with Cl, CO and an adatom, a finer k-mesh than the energies' moved an energy of adsorption by up to 0.01 eV (0.6%), a wider cell (where the site was the same) by 0.04 eV (2.1%), and more held layers by 0.06 eV (3.0%), where the percentages are of those energies' mean size. The clean slab has no moment in rev-vdW-DF2, but r²SCAN+rVV10 has a magnetic state that is 3 meV an atom lower, which isn't used.", "method": "Plane-wave PAW DFT in our DFT code. rev-vdW-DF2 made the structures and vibrations, from starts that learned potentials proposed, and r²SCAN+rVV10, optB88-vdW and RPBE are single points on those structures. optB88-vdW is close kin to rev-vdW-DF2, so their agreement shows little. RPBE has no dispersion, so it binds large fragments too weakly, to the slab and to each other. A star marks what is adsorbed. Energies are electronic, with no zero-point energy unless they say so. PET-MAD ran with D3 dispersion. The slab is Rh100, with its lowest 50 atoms held, in a cell of 1.57 nm² by 27.5 Å, with a dipole correction. Its k-mesh is 2×2 shifted for structures and 3×3 for energies, which are extrapolated from a Gaussian smearing of 0.2 eV. Each energy had a search for lower electronic states. rev-vdW-DF2's also tested for a magnet, and the other methods have spin only where it found one. In a bond or a structure the slab's atoms are marked (s) and the layer's (l), and z is from the slab's highest atom under the layer alone. Atoms count as bonded within 1.22 times the sum of their covalent radii plus 0.1 Å, and hollows of different stacking aren't told apart. Wavenumbers are with the slab held still, so by the reduced mass the stretch of a bond to one of its atoms is too low, by up to about half where that atom is much the lighter. The layer is held still too, so the stretch of a heavy atom's bond to one of its light atoms can be several times too low. The layer's copies are spectators, and whatever the equation names is added to them. Every structure has that same count, which stay whole on the slab but are arranged anew, and its energy is taken against the layer alone, as its own search arranged it, which needn't be the lowest way. What is added can squeeze the spectators into the rest of a small cell, which can cost more than on a wide face at this coverage. Only a metal atom that is added, bare or in a complex, may bond to spectators, and not if one of its ligands is their like. Any other bond to one counts as another species, and so as another step. Whether such a layer would form, or last at a process's temperature, isn't tested here. Each reactant and product is at its lowest found, in a cell of its own with the whole layer. But Rh(CH2CHCHCH2)(Cp)* was sought by landing the free molecule, so a lower form may lie behind a barrier. A path may pass through such a form, and the values still count from the given one.", "the_layer_alone_in_rev-vdW-DF2": {"copies_by_their_bonds": {"O to 3 Rh": 16}}, "search": "The learned potential PET-MAD began 18 scans and 40 guesses with the bonds half made, tried tops in 112 further arrangements of the spectators, and refined the lowest. A further search put DFT's top on the clean face among the spectators. DFT tried only the lowest few paths, and a lower one may exist. Moves between sites, of the spectators too, are taken to be faster than the step.", "known_errors": ["Against 15 barriers of small molecules on Ru, Rh, Ir and NiAl, derived from measurements (three are those of functionals that match molecular beams, one of them RPBE), the mean absolute error was 0.41 eV (46% of the mean size) in rev-vdW-DF2, 0.50 (55%) in r²SCAN+rVV10, 0.35 (39%) in optB88-vdW and 0.16 (18%) in RPBE. On average rev-vdW-DF2 put the 7 from the gas 0.56 eV (77%) too low, the 5 splittings on the surface 0.29 eV (31%) too low and the 3 recombinations 0.28 eV (22%) too high. In rev-vdW-DF2, 29 differences between them of over 0.2 eV (0.87 on average) were 58% off, and 86% had the right sign. So rev-vdW-DF2 missed our pass mark (0.2 eV and 25%, with differences under 50% off and 85% right in sign). RPBE met it. Trends between faces are barely tested. No measured case had a halogen, a precursor or a large ligand, or was on Mo or a silicide.", "In all 26 whole reactions that were checked against tabulated enthalpies (of metal halides, carbonyls and RuO₄), all four methods put the way from the gaseous precursor to the film too far uphill, by a mean 1.6 to 1.9 eV a molecule (47% to 57% of the mean size). Their spread doesn't show this error, and how it's shared among the steps is unknown.", "That check is of clean faces. Among spectators only two values were checked, water's binding among O on Ru and CO's barrier to burning among O on Rh (with 0.44 of a layer, against the measured 0.5), and the mean absolute error was 0.18 eV (20% of the mean size) in rev-vdW-DF2, 0.33 (37%) in r²SCAN+rVV10, 0.18 (21%) in optB88-vdW and 0.27 (30%) in RPBE. These are too few for a pass.", "A lower arrangement may exist. A fragment that is no step's reactant has seldom had such a start.", "Of 161 random states and tops on covered faces, a search twice as long from another seed found one lower by over 0.1 eV for 29 (18%), by 1.12 eV at most, and only a higher one for 25. It found one for 1 of the 2 that had none.", "In 14 random cases with no spin in the narrower cells, VASP's r²SCAN+rVV10 gave the saddles' heights over their two ends within 0.008 eV of this program's on average (1.0% of their mean size), and 0.04 eV at worst."], "outcome": "The top is a saddle that was converged on DFT's forces, with a negative curvature along its mode. DFT relaxations from its two sides gave the structures before and after it. Those could stop at 0.05 eV/Å, so either may be a shelf and no true minimum.", "top_above_the_reactants_eV": {"covered": {"rev-vdW-DF2": 1.9, "r²SCAN+rVV10": 2.47, "optB88-vdW": 1.82, "RPBE": 0.53, "range": "1.94 eV, 115% of their mean size (0.65 eV without RPBE)"}, "clean": {"rev-vdW-DF2": 1.57, "r²SCAN+rVV10": 1.71, "optB88-vdW": 1.59, "RPBE": 1.78}}, "rise_of_the_top_from_the_clean_face_eV": {"rev-vdW-DF2": 2.5, "r²SCAN+rVV10": 2.45, "optB88-vdW": 2.36, "RPBE": 1.75, "range": "0.75 eV, 33% of their mean size (0.14 eV without RPBE)", "signs": "agree"}, "rates": {"about": "By transition-state theory, at kT/h over the highest in free energy of the top and the two sides, with no tunnelling, diffusion or count of equivalent paths. Where two fragments meet, a constant is per site, and is to be multiplied by both coverages. The adsorbate's atoms vibrate harmonically on a rigid slab, with imaginary modes and those under 50 cm⁻¹ raised to that, which understates the entropy of what is loosely bound. They leave out the layer's own vibrations and the entropy of its arrangements. The products apart have no energy here, so no rise to them is counted.", "°C": [200, 300, 400], "forward": {"rev-vdW-DF2_zero_point_change_to_the_top_eV": -0.11, "rev-vdW-DF2_prefactor_over_the_top_at_300_°C_per_s": "6.1e+13", "log10_rate_constant_per_s": {"rev-vdW-DF2": [-5.4, -2.0, 0.4], "r²SCAN+rVV10": [-11.5, -7.0, -3.9], "optB88-vdW": [-4.5, -1.3, 1.0], "RPBE": [9.2, 10.1, 10.7], "range": [20.7, 17.1, 14.6], "range_without_RPBE": [7.0, 5.7, 4.9]}}}, "in_rev-vdW-DF2": {"apart": {"Rh(CH2CHCHCH2)(Cp)*": "Rh to 3 Rh; C to 1 Rh (×5); Rh to a spectator's O", "O*": "O to 3 Rh"}, "along_the_path": {"before": {"eV_against_the_top_on_the_structures_mesh": -0.04, "parting_C7–H8_Å": 1.2, "forming_H8–O22_Å": 1.67, "bonded": "C to 1 Rh; O to 3 Rh"}, "top": {"eV_against_the_top_on_the_structures_mesh": 0.0, "parting_C7–H8_Å": 1.45, "forming_H8–O22_Å": 1.53, "bonded": "C to 1 Rh; O to 3 Rh"}, "after": {"eV_against_the_top_on_the_structures_mesh": -0.43, "parting_C7–H8_Å": 2.33, "forming_H8–O22_Å": 1.04, "bonded": "C to 1 Rh; O to 3 Rh"}}, "at_the_top": {"bonds_to_the_slab_Å": {"C7–Rh(s)": [2.12], "O22–Rh(s)": [1.98, 2.0, 2.0]}, "own_bonds_Å": {"Rh1–C2": 2.21, "Rh1–C5": 2.14, "C2–C5": 1.41, "Rh1–C7": 2.13, "C5–C7": 1.47, "Rh1–H8": 1.72, "Rh1–C9": 2.15, "C7–C9": 1.45, "Rh1–C12": 2.22, "Rh1–C14": 2.22, "C12–C14": 1.42, "Rh1–C16": 2.2, "C14–C16": 1.43, "Rh1–C18": 2.26, "C16–C18": 1.44, "Rh1–C20": 2.26, "C12–C20": 1.45, "C18–C20": 1.41}, "bader_charge_e": -0.15, "bader_charges_e": {"Rh1": 0.52, "C2": -0.09, "C5": -0.06, "C7": -0.17, "C9": -0.1, "C12": -0.1, "C14": -0.08, "C16": -0.1, "C18": -0.06, "C20": -0.09, "O22": -0.79}, "work_function_eV": {"the_layer_alone": 6.56, "with_it": 4.84}, "wavenumbers_cm-1": "554i 26 44 51 65 84 124 158 192 234 302 333 362 369 377 397 419 445 485 523 548 574 585 668 759 777 801 813 816 818 853 864 900 910 920 922 952 959 983 1008 1028 1044 1052 1078 1103 1200 1241 1250 1277 1334 1342 1369 1397 1424 1439 1469 3026 3050 3088 3116 3122 3131 3135 3144 3155 3163", "to_the_nearest_spectators_Å": ["H10–O(l) 2.22", "H6–O(l) 2.26", "H17–O(l) 2.57"], "structure_Å": "Rh1 0.00 0.00 3.97; C2 -1.14 -1.87 4.26; H3 -2.02 -1.82 4.89; H4 -0.40 -2.63 4.53; C5 -1.26 -1.38 2.94; H6 -2.22 -1.03 2.55; C7 -0.03 -1.14 2.17; H8 -0.01 0.30 2.28; C9 1.17 -1.47 2.91; H10 2.13 -1.08 2.56; H11 1.24 -2.43 3.42; C12 0.07 0.82 6.03; H13 -0.13 0.22 6.92; C14 1.34 1.02 5.43; H15 2.28 0.58 5.75; C16 1.15 1.85 4.28; H17 1.91 2.17 3.58; C18 -0.24 2.23 4.23; H19 -0.70 2.85 3.46; C20 -0.91 1.59 5.30; H21 -1.97 1.64 5.52; O22 -0.04 1.18 1.03; Rh(s) -0.06 -0.58 0.12; Rh(s) -1.44 1.87 -0.22; Rh(s) 1.31 1.90 -0.25; O(l) 3.77 -1.26 1.08; O(l) -3.92 -1.15 1.08; O(l) 2.55 2.62 1.12"}}, "notes": ["Some of the clean face's values are from a cell of another width.", "The two faces' tops are bound in unlike ways, so their difference includes a change of path."], "doubts": ["Some of these results are doubtful; see the notes after them."], "notes_on_the_results": {"doubts": ["Rh(CH2CHCHCH2)(Cp)* has a ring that lies on the surface, and holds its Rh by only one carbon, so it's well on the way to splitting.", "Rh(CH2CHCHCH2)(Cp)* on the clean face has a ring that lies on the slab, and holds its Rh by only one carbon, so it's well on the way to splitting.", "In rev-vdW-DF2 2 of 5 starts of Rh(CH2CHCHCH2)(Cp)* on the clean face didn't stay as they were. The lowest of those became Rh(CH2CHCHCH2)* + (Cp)*, 0.44 eV below the given state, which may be short-lived."]}, "run_times": ["a search for a fragment's layers with the learned potential PET-MAD (133 atoms): 1,316 s on 16 vCPUs (AMD EPYC).", "anneals by molecular dynamics, and relaxations with a learned potential, and not DFT (116 atoms): 147 s on one shared H100.", "relaxations with a learned potential, and not DFT (116 atoms): 1 s on one shared H100.", "rev-vdW-DF2 relaxation of a slab in our DFT code, 4 runs (116 atoms): 80 to 96 s each on 16 vCPUs (AMD EPYC).", "rev-vdW-DF2 single point on a slab in our DFT code, with a search for lower electronic states, 4 runs (116 to 138 atoms): 58 to 1,403 s each on 16 vCPUs (AMD EPYC).", "a search for a fragment's poses with the learned potential PET-MAD (121 atoms): 1,165 s on 16 vCPUs (AMD EPYC).", "a search for a step's saddles with the learned potential PET-MAD, 3 runs (122 to 138 atoms): 1,678 to 2,910 s each on 16 vCPUs (Intel Xeon).", "a search for a fragment's poses among spectators with the learned potential PET-MAD (137 atoms): 1,156 s on 16 vCPUs (AMD EPYC).", "rev-vdW-DF2 search for a saddle and its ends in our DFT code, with the learned potential PET-MAD choosing the steps, 3 runs (138 atoms): 2,274 to 3,569 s each on 16 vCPUs (AMD EPYC, Intel Xeon).", "r²SCAN+rVV10 single point on a slab in our DFT code, with a search for lower electronic states, 2 runs (116 to 138 atoms): 560 to 804 s each on 16 vCPUs (AMD EPYC, Intel Xeon).", "optB88-vdW single point on a slab in our DFT code, with a search for lower electronic states, 2 runs (116 to 138 atoms): 154 to 303 s each on 16 vCPUs (AMD EPYC).", "RPBE single point on a slab in our DFT code, with a search for lower electronic states, 2 runs (116 to 138 atoms): 140 to 141 s each on 16 vCPUs (AMD EPYC).", "rev-vdW-DF2 force constants of an adsorbate by finite differences in our DFT code, 4 runs (138 atoms): 1,471 to 2,908 s each on 16 vCPUs (AMD EPYC, Intel Xeon)."]}